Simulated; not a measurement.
{"formula": "ScMn2", "space_group": "Cmcm", "property": "relaxed structure and ground state", "method": {"name": "PBE0", "program": "dft", "in_general": "The crystal is relaxed with density functional theory in a plane-wave PAW code, using PBE0, a hybrid functional with a quarter of exact exchange, with spin. DFT starts from a learned potential's guess (PET-MAD or PET-OMat) where that lies near the starting structure, and from the starting structure too where the guess goes far. A few collinear magnetic orders are tried wherever a moment survives, and the relaxation keeps the starting symmetry unless such an order lowers it. All this is at 0 K, for perfectly ordered crystals, without zero-point energy, spin–orbit coupling, a Hubbard U or long-range dispersion forces. Here r²SCAN relaxes each crystal first and searches its magnetic orders. PBE0 then relaxes it again on a coarser k-mesh, and its energy is corrected to the usual mesh by the change that r²SCAN shows between the two. In HSE06, where we tested it, that leaves an error of about 2 meV per atom in an insulator, and up to 20 in a metal. Where both functionals give a crystal no moments and a gap of over 0.15 eV, and r²SCAN shows that the coarser mesh displaces its structure, that is corrected in the same way.", "caveats": ["In a magnetic alloy or element, PBE0 has several states of the d orbitals, and one of lower symmetry may lie below this one. In our tests in HSE06 one did in four of eight such metals, by 0.04 to 0.21 eV per atom."]}, "notes": ["In a magnetic alloy or element, PBE0 has several states of the d orbitals, and one of lower symmetry may lie below this one. In our tests in HSE06 one did in four of eight such metals, by 0.04 to 0.21 eV per atom.", "PBE0 began from r²SCAN's result, and ran on a coarser k-mesh. Its energy is corrected to the usual mesh by the change that r²SCAN shows between the two, which in a metal leaves it uncertain by 5 to 20 meV per atom."], "structure": {"cell": {"a": 5.533, "b": 9.423, "c": 8.857}, "sites": [["Sc", "8f", 0, 0.3279, 0.0664], ["Mn", "4a", 0, 0, 0], ["Mn", "4c", 0, 0.8144, 0.25], ["Mn", "8g", 0.2466, 0.5682, 0.25]], "relaxed_in": "PBE0", "starting_structure": "a calculated one from the Materials Project", "before_relaxation": {"space_group": "P6_3/mmc", "cell": {"a": 5.342, "c": 8.235}, "sites": [["Sc", "4f", "1/3", "2/3", 0.0659], ["Mn", "2a", 0, 0, 0], ["Mn", "6h", 0.829, 0.658, 0.25]]}}, "values": {"volume_Å3_per_atom": 19.24, "density_g_per_cm3": 4.45, "formation_energy_eV_per_atom": -0.008, "band_gap_eV": 0.0, "magnetic_order": "ferrimagnetic", "net_spin_moment_μB_per_formula_unit": 0.01, "largest_atomic_spin_moment_μB": 4.18}, "notes_on_the_results": {"notes": ["Relaxed ScMn₂: space group Cmcm, 12 atoms in the primitive cell, 19.24 Å³ per atom, 4.45 g/cm³", "The crystal began in space group P6_3/mmc with 12 atoms in the primitive cell, and lost some of that symmetry.", "Neighbours: Sc has 12 Mn at 3.10 to 3.27 Å and 4 Sc (1 at 3.25, 2 at 3.35 and 1 at 3.45 Å). Mn1 has 6 Mn (4 at 2.70 and 2 at 2.82 Å) and 6 Sc (2 at 3.15 and 4 at 3.26 Å) [icosahedron]. Mn2 has 6 Mn (2 at 2.69, 2 at 2.77 and 2 at 2.82 Å) and 6 Sc (2 at 3.11 and 4 at 3.21 Å) [icosahedron]. Mn3 has 6 Mn at 2.69 to 2.80 Å and 6 Sc (2 at 3.10, 2 at 3.26 and 2 at 3.27 Å) [icosahedron].", "DFT ends in this structure both from the starting structure and from a learned potential's guess. Those two relaxations were in r²SCAN, from whose result PBE0 went on.", "Formation energy: −0.008 eV per atom, from hcp Sc (space group P6_3/mmc, ferromagnetic in the lowest state that our search found in PBE0, unlike the real metal) and antiferromagnetic δ-Mn (space group Im-3m, not its usual form).", "Magnetism: ferrimagnetic, with a net moment of 0.01 μB per formula unit (μ₀M = 0.001 T). Its opposed Mn moments are equal, as in an antiferromagnet, and it counts as ferrimagnetic only because no symmetry relates their sites. Spins are opposed in all of the Mn2–Mn3 pairs at 2.69 Å and in all of the Mn1–Mn3 pairs at 2.70 Å. The moments within atomic spheres, whose radii are about 0.4 of each atom's shortest bond and so grow with it, are Mn1 −4.18, Mn2 −4.16, Mn3 4.16 μB. This order is the lowest that a search in r²SCAN found from 25 collinear starts.", "r²SCAN had relaxed the crystal to 16.73 Å³ per atom.", "Band gap (PBE0): none, so it is a metal."]}, "run_times": {"this_calculation": ["r²SCAN single point, 6 runs (12 atoms, spin-polarised): from 20 s (240 k-points, light settings) to 3.2 min (75 k-points) on 4 vCPUs (AMD EPYC), summing to 5.0 min.", "r²SCAN relaxation, 18 runs (spin-polarised): from 9 s (12 atoms, 180 k-points, 3 steps) to 51 s (12 atoms, 245 k-points, 7 steps) on 16 vCPUs (AMD EPYC), summing to 9.5 min.", "r²SCAN single point, 16 runs (12 atoms, spin-polarised): from 10 s to 23 s (both of those: 245 k-points, light settings) on 4 vCPUs (AMD EPYC), summing to 4.2 min.", "r²SCAN single point, 54 runs (spin-polarised): from 6 s to 79 s (both of those: 12 atoms, 245 k-points, light settings) on 16 vCPUs, summing to 16 min.", "PBE0 single point, 2 runs (12 atoms, 75 k-points, spin-polarised): 4.6 to 5.8 min each on 16 vCPUs (AMD EPYC).", "PBE0 relaxation (12 atoms, 75 k-points, spin-polarised, 5 steps): 12 min on 16 vCPUs (AMD EPYC).", "Together these used 13 vCPU-hours."]}}